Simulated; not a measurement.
{"series": "H replaced by F, on 4H-SiC(0001), with one H on each top Si atom", "what_changes": "the coverage", "about": "These values are gathered from the members' own records, and the series may have further members that aren't given here. A pair of members is compared in the methods that have both. The methods disagree on it if two put it in opposite orders, each by more than any stated margin, and it's otherwise too close to tell if one is within that margin. Signs are counted likewise. A percentage is null where the mean size is within the margin. Agreement between methods doesn't show that they're right.", "quantities": [{"quantity": "the mean energy of H(surface) + HF(g) → F(surface) + H₂(g), in eV", "methods_and_checks": ["r²SCAN+rVV10, on the lowest structures that a search on learned potentials and DFT's relaxations found. A mean or a change counts from the starting surface. RPBE, rev-vdW-DF2 and HSE06 are single points on the r²SCAN+rVV10 structures and lattice, and of those only rev-vdW-DF2 has dispersion. The cell keeps the untreated lattice, so a modified layer can be strained. Energies have no zero-point, thermal or spin–orbit terms, and none is a barrier. Against measurements, r²SCAN+rVV10 overbound atoms on metals by a mean 12% of their bonds (28% for halogens), where RPBE erred by 5%, and its shifts of levels were off by 38%. Both missed our marks. No binding energy was checked on a semiconductor."], "members": [{"member": "1.0 per nm², or 1/12 for each (1×1) cell of the unreconstructed face", "note": "The added atoms lie on the surface, and break none of its back bonds.", "r²SCAN+rVV10": -1.41, "RPBE": -1.12, "rev-vdW-DF2": -1.29, "HSE06": -1.17}, {"member": "3.1 per nm², or 1/4 for each (1×1) cell of the unreconstructed face", "note": "The added atoms lie on the surface, and break none of its back bonds.", "r²SCAN+rVV10": -1.4, "RPBE": -1.11, "rev-vdW-DF2": -1.28, "HSE06": -1.16}, {"member": "6.1 per nm², or 1/2 for each (1×1) cell of the unreconstructed face", "note": "The added atoms lie on the surface, and break none of its back bonds.", "r²SCAN+rVV10": -1.38, "RPBE": -1.09, "rev-vdW-DF2": -1.26, "HSE06": -1.14}, {"member": "9.2 per nm², or 3/4 for each (1×1) cell of the unreconstructed face", "note": "Back bonds broken in the cell, besides those of the atoms that were exchanged: 12. Added atoms that lie beneath a neighbour: 0. Atoms other than H, N, O, S and halogens that lie over 1.2 Å from the starting places that they best match: 12 Si (up to 1.8 Å). With so many moved, another matching of the atoms could give far fewer broken and new bonds. New bonds among the surface's own atoms: 12 C–Si. Its top plane has slid as a whole into another stacking, which counts as broken and new bonds.", "r²SCAN+rVV10": -1.39, "RPBE": -1.08, "rev-vdW-DF2": -1.27, "HSE06": -1.13}, {"member": "12.2 per nm², or 1 for each (1×1) cell of the unreconstructed face", "note": "Back bonds broken in the cell, besides those of the atoms that were exchanged: 12. Added atoms that lie beneath a neighbour: 0. Atoms other than H, N, O, S and halogens that lie over 1.2 Å from the starting places that they best match: 12 Si (up to 1.8 Å). With so many moved, another matching of the atoms could give far fewer broken and new bonds. New bonds among the surface's own atoms: 12 C–Si. Its top plane has slid as a whole into another stacking, which counts as broken and new bonds.", "r²SCAN+rVV10": -1.37, "RPBE": -1.06, "rev-vdW-DF2": -1.24, "HSE06": -1.11}], "agreement": {"margin": 0.03, "all methods": {"on_each_member's_sign": {"agree": 5, "disagree": 0}, "on_each_pair's_order": {"agree": 1, "disagree": 0, "too_close_to_tell": 9}}, "RPBE against r²SCAN+rVV10": {"on_each_member's_sign": {"agree": 5, "disagree": 0}, "on_each_pair's_order": {"agree": 1, "disagree": 0, "too_close_to_tell": 9}, "mean_difference": 0.298, "mean_absolute_difference_as_percent_of_the_mean_size": 21.4, "mean_absolute_difference_in_changes_between_members_as_percent_of_their_mean_size": null}, "rev-vdW-DF2 against r²SCAN+rVV10": {"on_each_member's_sign": {"agree": 5, "disagree": 0}, "on_each_pair's_order": {"agree": 1, "disagree": 0, "too_close_to_tell": 9}, "mean_difference": 0.122, "mean_absolute_difference_as_percent_of_the_mean_size": 8.8, "mean_absolute_difference_in_changes_between_members_as_percent_of_their_mean_size": null}, "HSE06 against r²SCAN+rVV10": {"on_each_member's_sign": {"agree": 5, "disagree": 0}, "on_each_pair's_order": {"agree": 1, "disagree": 0, "too_close_to_tell": 9}, "mean_difference": 0.248, "mean_absolute_difference_as_percent_of_the_mean_size": 17.8, "mean_absolute_difference_in_changes_between_members_as_percent_of_their_mean_size": null}}}, {"quantity": "the rise of the vacuum level over the slab's inside, in eV", "methods_and_checks": [{"for": ["1.0 per nm², or 1/12 for each (1×1) cell of the unreconstructed face", "3.1 per nm², or 1/4 for each (1×1) cell of the unreconstructed face", "6.1 per nm², or 1/2 for each (1×1) cell of the unreconstructed face"], "about": "r²SCAN+rVV10, on the lowest structures that a search on learned potentials and DFT's relaxations found. A mean or a change counts from the starting surface. RPBE, rev-vdW-DF2 and HSE06 are single points on the r²SCAN+rVV10 structures and lattice, and of those only rev-vdW-DF2 has dispersion. The cell keeps the untreated lattice, so a modified layer can be strained. Energies have no zero-point, thermal or spin–orbit terms, and none is a barrier. Against measurements, r²SCAN+rVV10 overbound atoms on metals by a mean 12% of their bonds (28% for halogens), where RPBE erred by 5%, and its shifts of levels were off by 38%. Both missed our marks. No binding energy was checked on a semiconductor."}, {"for": ["9.2 per nm², or 3/4 for each (1×1) cell of the unreconstructed face", "12.2 per nm², or 1 for each (1×1) cell of the unreconstructed face"], "about": "r²SCAN+rVV10, on the lowest structures that a search on learned potentials and DFT's relaxations found. A mean or a change counts from the starting surface. RPBE, rev-vdW-DF2 and HSE06 are single points on the r²SCAN+rVV10 structures and lattice, and of those only rev-vdW-DF2 has dispersion. The cell keeps the untreated lattice, so a modified layer can be strained. Energies have no zero-point, thermal or spin–orbit terms, and none is a barrier. Against measurements, r²SCAN+rVV10 overbound atoms on metals by a mean 12% of their bonds (28% for halogens), where RPBE erred by 5%, and its shifts of levels were off by 38%. Both missed our marks. No binding energy was checked on a semiconductor. A rebuilt layer's shift of levels depends on the structure that its search ended in, which all the methods share. In 76 such layers a second search moved it by a mean 22% (0.24 eV) in r²SCAN+rVV10, and by up to 2 eV, with a change of sign. It moved 78 plain overlayers' shifts by a mean 4%, and seven of those by 0.05 to 0.5 eV."}], "members": [{"member": "1.0 per nm², or 1/12 for each (1×1) cell of the unreconstructed face", "r²SCAN+rVV10": 0.19, "RPBE": 0.18, "rev-vdW-DF2": 0.18, "HSE06": 0.2}, {"member": "3.1 per nm², or 1/4 for each (1×1) cell of the unreconstructed face", "r²SCAN+rVV10": 0.55, "RPBE": 0.53, "rev-vdW-DF2": 0.53, "HSE06": 0.6}, {"member": "6.1 per nm², or 1/2 for each (1×1) cell of the unreconstructed face", "r²SCAN+rVV10": 1.13, "RPBE": 1.08, "rev-vdW-DF2": 1.1, "HSE06": 1.23}, {"member": "9.2 per nm², or 3/4 for each (1×1) cell of the unreconstructed face", "r²SCAN+rVV10": 1.61, "RPBE": 1.52, "rev-vdW-DF2": 1.57, "HSE06": 1.76}, {"member": "12.2 per nm², or 1 for each (1×1) cell of the unreconstructed face", "r²SCAN+rVV10": 2.23, "RPBE": 2.11, "rev-vdW-DF2": 2.18, "HSE06": 2.44}], "agreement": {"margin": 0.03, "all methods": {"on_each_member's_sign": {"agree": 5, "disagree": 0}, "on_each_pair's_order": {"agree": 10, "disagree": 0}}, "RPBE against r²SCAN+rVV10": {"on_each_member's_sign": {"agree": 5, "disagree": 0}, "on_each_pair's_order": {"agree": 10, "disagree": 0}, "mean_difference": -0.058, "mean_absolute_difference_as_percent_of_the_mean_size": 5.1, "mean_absolute_difference_in_changes_between_members_as_percent_of_their_mean_size": 5.6}, "rev-vdW-DF2 against r²SCAN+rVV10": {"on_each_member's_sign": {"agree": 5, "disagree": 0}, "on_each_pair's_order": {"agree": 10, "disagree": 0}, "mean_difference": -0.03, "mean_absolute_difference_as_percent_of_the_mean_size": 2.6, "mean_absolute_difference_in_changes_between_members_as_percent_of_their_mean_size": 1.9}, "HSE06 against r²SCAN+rVV10": {"on_each_member's_sign": {"agree": 5, "disagree": 0}, "on_each_pair's_order": {"agree": 10, "disagree": 0}, "mean_difference": 0.104, "mean_absolute_difference_as_percent_of_the_mean_size": 9.1, "mean_absolute_difference_in_changes_between_members_as_percent_of_their_mean_size": 9.7}}}, {"quantity": "the energy to take off SiF(g), in eV", "methods_and_checks": ["r²SCAN+rVV10. Each value is one local removal from the lowest structure that a search found, with ligands from within 5 Å. What stays behind was only relaxed, so a value is an upper bound, and can jump by several eV between members with the atom that was within reach and how well its hole heals. All the methods share those structures, so their agreement doesn't make such a jump a trend in etching. None has been checked against a measurement. RPBE, rev-vdW-DF2 and HSE06 are single points on the r²SCAN+rVV10 structures and lattice, and of those only rev-vdW-DF2 has dispersion. The cell keeps the untreated lattice, so a modified layer can be strained. Energies have no zero-point, thermal or spin–orbit terms, and none is a barrier."], "members": [{"member": "1.0 per nm², or 1/12 for each (1×1) cell of the unreconstructed face", "note": "Bonds cut: 3 C–Si, 1 Si–H and 1 Si–F. It had none of its 1 ligand, and took 1 from other atoms.", "r²SCAN+rVV10": 8.67, "RPBE": 7.44, "rev-vdW-DF2": 8.22, "HSE06": 8.36}, {"member": "3.1 per nm², or 1/4 for each (1×1) cell of the unreconstructed face", "note": "Bonds cut: 3 C–Si, 1 Si–H and 1 Si–F. It had none of its 1 ligand, and took 1 from other atoms.", "r²SCAN+rVV10": 8.63, "RPBE": 7.38, "rev-vdW-DF2": 8.16, "HSE06": 8.31}, {"member": "6.1 per nm², or 1/2 for each (1×1) cell of the unreconstructed face", "note": "Bonds cut: 1 Si–F, 3 C–Si and 1 Si–H. It had none of its 1 ligand, and took 1 from other atoms.", "r²SCAN+rVV10": 8.52, "RPBE": 7.23, "rev-vdW-DF2": 8.04, "HSE06": 8.17}, {"member": "9.2 per nm², or 3/4 for each (1×1) cell of the unreconstructed face", "note": "Bonds cut: 3 C–Si, 1 Si–H and 1 Si–F. It had none of its 1 ligand, and took 1 from other atoms.", "r²SCAN+rVV10": 8.49, "RPBE": 7.15, "rev-vdW-DF2": 7.97, "HSE06": 8.12}, {"member": "12.2 per nm², or 1 for each (1×1) cell of the unreconstructed face", "note": "Bonds cut: 3 C–Si. It had 1 of its 1 ligand already.", "r²SCAN+rVV10": 9.62, "RPBE": 8.35, "rev-vdW-DF2": 9.26, "HSE06": 9.46}], "agreement": {"margin": 0.03, "all methods": {"on_each_member's_sign": {"agree": 5, "disagree": 0}, "on_each_pair's_order": {"agree": 9, "disagree": 0, "too_close_to_tell": 1}}, "RPBE against r²SCAN+rVV10": {"on_each_member's_sign": {"agree": 5, "disagree": 0}, "on_each_pair's_order": {"agree": 9, "disagree": 0, "too_close_to_tell": 1}, "mean_difference": -1.28, "mean_absolute_difference_as_percent_of_the_mean_size": 14.5, "mean_absolute_difference_in_changes_between_members_as_percent_of_their_mean_size": 10.8}, "rev-vdW-DF2 against r²SCAN+rVV10": {"on_each_member's_sign": {"agree": 5, "disagree": 0}, "on_each_pair's_order": {"agree": 9, "disagree": 0, "too_close_to_tell": 1}, "mean_difference": -0.456, "mean_absolute_difference_as_percent_of_the_mean_size": 5.2, "mean_absolute_difference_in_changes_between_members_as_percent_of_their_mean_size": 14.5}, "HSE06 against r²SCAN+rVV10": {"on_each_member's_sign": {"agree": 5, "disagree": 0}, "on_each_pair's_order": {"agree": 9, "disagree": 0, "too_close_to_tell": 1}, "mean_difference": -0.302, "mean_absolute_difference_as_percent_of_the_mean_size": 3.4, "mean_absolute_difference_in_changes_between_members_as_percent_of_their_mean_size": 19.1}}}, {"quantity": "the energy to take off SiF₄(g), in eV", "methods_and_checks": ["r²SCAN+rVV10. Each value is one local removal from the lowest structure that a search found, with ligands from within 5 Å. What stays behind was only relaxed, so a value is an upper bound, and can jump by several eV between members with the atom that was within reach and how well its hole heals. All the methods share those structures, so their agreement doesn't make such a jump a trend in etching. None has been checked against a measurement. RPBE, rev-vdW-DF2 and HSE06 are single points on the r²SCAN+rVV10 structures and lattice, and of those only rev-vdW-DF2 has dispersion. The cell keeps the untreated lattice, so a modified layer can be strained. Energies have no zero-point, thermal or spin–orbit terms, and none is a barrier."], "members": [{"member": "6.1 per nm², or 1/2 for each (1×1) cell of the unreconstructed face", "note": "Bonds cut: 4 Si–F, 3 C–Si and 1 Si–H. It had none of its 4 ligands, and took 4 from other atoms.", "r²SCAN+rVV10": 9.35, "RPBE": 7.86, "rev-vdW-DF2": 8.97, "HSE06": 8.82}, {"member": "9.2 per nm², or 3/4 for each (1×1) cell of the unreconstructed face", "note": "Bonds cut: 4 Si–F, 3 C–Si and 1 Si–H. It had none of its 4 ligands, and took 4 from other atoms.", "r²SCAN+rVV10": 9.17, "RPBE": 7.55, "rev-vdW-DF2": 8.69, "HSE06": 8.6}, {"member": "12.2 per nm², or 1 for each (1×1) cell of the unreconstructed face", "note": "Bonds cut: 3 C–Si and 3 Si–F. It had 1 of its 4 ligands, and took 3 from other atoms.", "r²SCAN+rVV10": 9.41, "RPBE": 7.59, "rev-vdW-DF2": 8.74, "HSE06": 8.75}], "agreement": {"margin": 0.03, "all methods": {"on_each_member's_sign": {"agree": 3, "disagree": 0}, "on_each_pair's_order": {"agree": 2, "disagree": 1}}, "RPBE against r²SCAN+rVV10": {"on_each_member's_sign": {"agree": 3, "disagree": 0}, "on_each_pair's_order": {"agree": 2, "disagree": 1}, "mean_difference": -1.64, "mean_absolute_difference_as_percent_of_the_mean_size": 17.7, "mean_absolute_difference_in_changes_between_members_as_percent_of_their_mean_size": 137.5}, "rev-vdW-DF2 against r²SCAN+rVV10": {"on_each_member's_sign": {"agree": 3, "disagree": 0}, "on_each_pair's_order": {"agree": 2, "disagree": 1}, "mean_difference": -0.51, "mean_absolute_difference_as_percent_of_the_mean_size": 5.5, "mean_absolute_difference_in_changes_between_members_as_percent_of_their_mean_size": 120.8}, "HSE06 against r²SCAN+rVV10": {"on_each_member's_sign": {"agree": 3, "disagree": 0}, "on_each_pair's_order": {"agree": 2, "disagree": 1}, "mean_difference": -0.587, "mean_absolute_difference_as_percent_of_the_mean_size": 6.3, "mean_absolute_difference_in_changes_between_members_as_percent_of_their_mean_size": 54.2}}}, {"quantity": "the energy to take off CF₄(g), in eV", "methods_and_checks": ["r²SCAN+rVV10. Each value is one local removal from the lowest structure that a search found, with ligands from within 5 Å. What stays behind was only relaxed, so a value is an upper bound, and can jump by several eV between members with the atom that was within reach and how well its hole heals. All the methods share those structures, so their agreement doesn't make such a jump a trend in etching. None has been checked against a measurement. RPBE, rev-vdW-DF2 and HSE06 are single points on the r²SCAN+rVV10 structures and lattice, and of those only rev-vdW-DF2 has dispersion. The cell keeps the untreated lattice, so a modified layer can be strained. Energies have no zero-point, thermal or spin–orbit terms, and none is a barrier."], "members": [{"member": "6.1 per nm², or 1/2 for each (1×1) cell of the unreconstructed face", "note": "Bonds cut: 4 Si–F and 4 C–Si. It had none of its 4 ligands, and took 4 from other atoms.", "r²SCAN+rVV10": 16.53, "RPBE": 14.28, "rev-vdW-DF2": 15.58, "HSE06": 15.71}, {"member": "9.2 per nm², or 3/4 for each (1×1) cell of the unreconstructed face", "note": "Bonds cut: 4 Si–F and 4 C–Si. It had none of its 4 ligands, and took 4 from other atoms.", "r²SCAN+rVV10": 15.41, "RPBE": 13.06, "rev-vdW-DF2": 14.36, "HSE06": 14.57}, {"member": "12.2 per nm², or 1 for each (1×1) cell of the unreconstructed face", "note": "Bonds cut: 4 C–Si and 4 Si–F. It had none of its 4 ligands, and took 4 from other atoms.", "r²SCAN+rVV10": 15.28, "RPBE": 12.88, "rev-vdW-DF2": 14.2, "HSE06": 14.4}], "agreement": {"margin": 0.03, "all methods": {"on_each_member's_sign": {"agree": 3, "disagree": 0}, "on_each_pair's_order": {"agree": 3, "disagree": 0}}, "RPBE against r²SCAN+rVV10": {"on_each_member's_sign": {"agree": 3, "disagree": 0}, "on_each_pair's_order": {"agree": 3, "disagree": 0}, "mean_difference": -2.33, "mean_absolute_difference_as_percent_of_the_mean_size": 14.8, "mean_absolute_difference_in_changes_between_members_as_percent_of_their_mean_size": 12.0}, "rev-vdW-DF2 against r²SCAN+rVV10": {"on_each_member's_sign": {"agree": 3, "disagree": 0}, "on_each_pair's_order": {"agree": 3, "disagree": 0}, "mean_difference": -1.03, "mean_absolute_difference_as_percent_of_the_mean_size": 6.5, "mean_absolute_difference_in_changes_between_members_as_percent_of_their_mean_size": 10.4}, "HSE06 against r²SCAN+rVV10": {"on_each_member's_sign": {"agree": 3, "disagree": 0}, "on_each_pair's_order": {"agree": 3, "disagree": 0}, "mean_difference": -0.847, "mean_absolute_difference_as_percent_of_the_mean_size": 5.4, "mean_absolute_difference_in_changes_between_members_as_percent_of_their_mean_size": 4.8}}}]}